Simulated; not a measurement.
{"formula": "CaMnGe", "space_group": "P4/nmm", "property": "infrared spectrum", "method": {"name": "r²SCAN+U (U = 1.7 eV on Mn), from the harmonic vibrations at Γ and the Born charges, with those charges from Berry phases, and with the electronic permittivity in HSE06", "program": "dft", "known_error": "In our tests of r²SCAN on 200 measured infrared and Raman lines of 41 crystals, half of the frequencies were within 1.6% and nine in ten within 7%, soft ones worst, but no intensity was compared with a measurement; none of those tests was on a magnet or was in r²SCAN+U."}, "notes": ["By symmetry, the optical modes are 2A1g + B1g + 3Eg, seen in Raman spectra alone; and 2A2u + 2Eu, seen in infrared spectra alone.", "Only a few kinds of bond are examined in naming a mode's motion, so it may also stretch others.", "The lines are at their harmonic, transverse frequencies. Stability away from Γ wasn't calculated. Intensities are areas, averaged over directions and for a mole of the formula as it's written. A relative one has the largest as 100, and is null where symmetry forbids the line. Brackets give the direction of the field that is absorbed. Only the main shares of the kinetic energy are given.", "The remaining notes are on the crystal's structure and ground state.", "r²SCAN can choose the wrong magnetic order, or give one to a crystal that really has none."], "caution": "Some of these results are doubtful; see the notes after them.", "structure": {"origin_choice": 2, "cell": {"a": 4.24, "c": 7.129}, "sites": [["Ca", "2c", 0.25, 0.25, 0.3333], ["Mn", "2a", 0.75, 0.25, 0], ["Ge", "2c", 0.25, 0.25, 0.782]], "relaxed_in": "r²SCAN", "starting_structure": "a measured one from the Crystallography Open Database"}, "values": {"infrared_active_lines": 4, "strongest_line_cm-1": 188, "its_intensity_km_per_mol": 355, "total_intensity_km_per_mol": 915, "highest_polar_longitudinal_frequency_cm-1": 230, "lines": [{"frequency_cm-1": 115, "symmetry": "Eg", "relative_intensity": null, "raman_active": true, "kinetic_energy": "Ge 76%"}, {"frequency_cm-1": 153, "symmetry": "Eu (⊥ c)", "relative_intensity": 77, "raman_active": false, "kinetic_energy": "Ca 74%, Mn 19%"}, {"frequency_cm-1": 154, "symmetry": "Eg", "relative_intensity": null, "raman_active": true, "kinetic_energy": "Ca 67%, Mn 33%"}, {"frequency_cm-1": 164, "symmetry": "A1g", "relative_intensity": null, "raman_active": true, "kinetic_energy": "Ge 96%"}, {"frequency_cm-1": 170, "symmetry": "A2u (∥ c)", "relative_intensity": 81, "raman_active": false, "kinetic_energy": "Ca 60%, Ge 40%"}, {"frequency_cm-1": 171, "symmetry": "B1g", "relative_intensity": null, "raman_active": true, "kinetic_energy": "Mn 100%", "motion": "stretches Mn–Ge"}, {"frequency_cm-1": 188, "symmetry": "Eu (⊥ c)", "relative_intensity": 100, "raman_active": false, "kinetic_energy": "Ge 50%, Mn 48%", "motion": "stretches Mn–Ge"}, {"frequency_cm-1": 190, "symmetry": "A1g", "relative_intensity": null, "raman_active": true, "kinetic_energy": "Ca 96%"}, {"frequency_cm-1": 208, "symmetry": "Eg", "relative_intensity": null, "raman_active": true, "kinetic_energy": "Mn 54%, Ge 24%, Ca 22%", "motion": "stretches Mn–Ge"}, {"frequency_cm-1": 230, "symmetry": "A2u (∥ c)", "relative_intensity": 0, "raman_active": false, "kinetic_energy": "Mn 67%, Ge 17%, Ca 16%", "motion": "stretches Mn–Ge"}]}, "ground_state": {"method": "r²SCAN", "program": "dft", "energy_above_hull_meV_per_atom": 0, "magnetic_order": "antiferromagnetic"}, "notes_on_the_results": {"notes": ["In r²SCAN the gap is under 0.3 eV, so the crystal was relaxed again in r²SCAN+U, with a U of 1.7 eV on Mn. These results are for that crystal, and the structure that is given is the one from which it began. The new cell is 3.5% larger, and its gap on the k-mesh is 0.33 eV. The DFT code puts the error of ε∞ from its k-points at 0.43, or 3.0% of its mean, which is within the 5% that we allow. In our tests HSE06's electronic permittivity was 5% below the measured one in MnO, and 7 to 25% below PBEsol+U's in four oxides.", "The second strongest line, at 170 cm⁻¹, is 81% as strong as the strongest, so a small error could make them change places.", "The Born charges, as means over directions and each element's atoms, are 2.48 for Ca, 0.76 for Mn and −3.24 for Ge. A line's dipole needn't follow from the mean Born charges, since their principal values run from 0.27 to 1.00 for Mn.", "The remaining notes are on the crystal's structure and ground state.", "Calculated moments can open a gap as narrow as this crystal's in one that is really a metal, as r²SCAN's do in TaSe₂, though a real gap may also be wider."]}, "run_times": {"this_property": ["r²SCAN+U single point, 5 runs (12 atoms, spin-polarised): from 8 s (32 k-points) to 20 s (144 k-points) on 4 vCPUs (AMD EPYC), summing to 58 s.", "r²SCAN+U search for the lowest filling of the orbitals, 2 runs (12 atoms, 16 k-points, spin-polarised, light settings): 8 to 9 s each on 4 vCPUs (AMD EPYC).", "r²SCAN+U relaxation (12 atoms, 72 k-points, spin-polarised, 6 steps): 13 s on 16 vCPUs (AMD EPYC).", "r²SCAN+U single point with band energies, 2 runs (12 atoms, 144 k-points, spin-polarised): 11 s (bands at 19 k-points) and 26 s (bands at 78 k-points) on 16 vCPUs (AMD EPYC).", "r²SCAN+U single point with band energies (12 atoms, 144 k-points, bands at 5 k-points, spin-polarised): 20 s on 4 vCPUs (AMD EPYC).", "r²SCAN+U finite-difference Γ-point phonons with their ground state (12 atoms, 144 k-points, spin-polarised): 4.6 min on 16 vCPUs (AMD EPYC).", "r²SCAN+U single point with Berry-phase polarisation, 9 runs (12 atoms, 243 k-points, spin-polarised): 64 s to 5.1 min each on 16 vCPUs (AMD EPYC), summing to 23 min.", "HSE06 single point (12 atoms, 32 k-points, spin-polarised): 2.0 min on 16 vCPUs (AMD EPYC).", "HSE06 DFPT permittivity and Born charges with their ground state (12 atoms, 32 k-points, 1,536-point k-mesh for the field's response in a reduced basis, 9-point k-mesh for the exact exchange in that response, spin-polarised): 39 min on 32 vCPUs (Intel Xeon).", "Together these used 29 vCPU-hours."]}}